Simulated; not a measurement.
{"formula": "Cs2AgSbCl6", "space_group": "Fm-3m", "property": "surface energy and band edges", "of": {"face": "(1 1 0)", "termination": "half a plane of Cl, with Cs2AgSbCl2 at 1.87 Å beneath it as cut"}, "method": {"name": "r²SCAN+rVV10 on a slab, with HSE06 for the band edges that are marked so", "program": "dft", "known_error": "In our tests on ten faces, ionisation energies were on average 0.4 eV off in HSE06 and 0.8 in r²SCAN, and up to 1.1 and 1.7 too low (MgO), and seven faces' affinities 0.3 and 0.4 eV off on average, and up to 0.9 and 1.2; the surface energy is untested."}, "notes": ["The band edges are the crystal's own, and leave out the face's states in the gap.", "The cut leaves half of one plane on each side, and a face that ends in a whole plane can have very different values.", "The cut breaks 15.1 Cs–Cl (3.75 Å) and 5.0 Ag–Cl (2.67 Å) bonds per nm², for the two new faces together.", "The slab is bare and stoichiometric. A learned potential (PET-OMat) chose its cut and starting positions, from which r²SCAN+rVV10 relaxed it, with its middle held. A reconstruction may have been missed.", "The values leave out spin–orbit coupling.", "The remaining notes are on the crystal's structure and ground state.", "r²SCAN+rVV10 puts Cu's and Ag's filled d levels too high, so such a compound's gap is typically 1 to 2 eV too narrow, and can close."], "values": {"surface_energy_J_per_m2": 0.29, "ionisation_energy_eV": 5.34, "electron_affinity_eV": 3.78, "ionisation_energy_hse06_eV": 5.74, "electron_affinity_hse06_eV": 3.59, "gap_at_face_eV": 1.38, "empty_surface_states_below_conduction_bottom_eV": 0.18, "tensile_surface_stress_averaged_over_directions_N_per_m": 0.3, "outer_atoms_move_out_from_slab_middle_A": {"Cl": 0.0}}, "structure": {"cell": {"a": 10.616}, "sites": [["Cs", "8c", 0.25, 0.25, 0.25], ["Ag", "4a", 0, 0, 0], ["Sb", "4b", 0.5, 0.5, 0.5], ["Cl", "24e", 0.2512, 0, 0]], "relaxed_in": "r²SCAN+rVV10", "starting_structure": "a measured one from the Crystallography Open Database", "slab": {"atoms": 50, "thickness_A": 18.8, "surface_cell": {"a": 7.51, "b": 10.62, "gamma": 90.0}}}, "ground_state": {"method": "r²SCAN+rVV10", "program": "dft", "energy_above_hull_meV_per_atom": 0, "magnetic_order": "none"}, "notes_on_the_results": {"notes": ["Another cut of this face gives 0.3 J/m²."]}, "run_times": {"this_property": ["The learned potential PET-OMat, first guess at the structure, which DFT may not use (10 atoms): 7 s on 4 vCPUs (Intel Xeon).", "The learned potential PET-OMat, screening and relaxations of candidate slabs, 3 runs (at most 128 atoms): from 37 s (1 face) to 4.8 min (8 faces) on 16 vCPUs, summing to 6.7 min.", "r²SCAN+rVV10 relaxation in a fixed cell, 10 runs (cell with vacuum): from 16 s (40 atoms, 9 k-points, 2 steps) to 63 s (80 atoms, 6 k-points, 4 steps) on 16 vCPUs (AMD EPYC), summing to 5.5 min.", "r²SCAN+rVV10 single point, 10 runs (cell with vacuum): from 14 s (40 atoms, 9 k-points) to 38 s (80 atoms, 6 k-points) on 16 vCPUs (AMD EPYC), summing to 3.2 min.", "r²SCAN+rVV10 single point, 9 runs: from 8 s (10 atoms, 45 k-points) to 41 s (30 atoms, 6 k-points, cell with vacuum) on 4 vCPUs (AMD EPYC), summing to 4.0 min.", "r²SCAN+rVV10 single point with band energies, 5 runs (cell with vacuum): from 27 s (40 atoms, 9 k-points, bands at 10 k-points) to 86 s (80 atoms, 6 k-points, bands at 14 k-points) on 16 vCPUs (AMD EPYC), summing to 3.9 min.", "r²SCAN+rVV10 single point with band energies (10 atoms, 3×3×3 k-mesh, bands at 1 k-point): 6 s on 4 vCPUs (AMD EPYC).", "HSE06 single point with band energies (10 atoms, 3×3×3 k-mesh, bands at 3 k-points): 12 s on 16 vCPUs (AMD EPYC).", "HSE06 single point, 5 runs (cell with vacuum): from 33 s (30 atoms, 4 k-points) to 86 s (60 atoms, 2 k-points) on 16 vCPUs (AMD EPYC), summing to 4.5 min.", "Together these used 6.7 vCPU-hours.", "These runs were for 5 cuts of its faces together."]}}